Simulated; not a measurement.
{"formula": "Ba3ZnIn3", "space_group": "C2/m", "property": "electric field gradients and quadrupole couplings", "method": {"name": "r²SCAN", "program": "dft", "known_error": "In our tests on 74 crystals, 83 quadrupole couplings of various elements lay typically 10% from the measured ones, and within 25% four times in five, though small ones can be far off."}, "notes": ["The gradients are for atoms at rest. Vzz is the tensor's principal value of largest size. A coupling is the size of eQVzz/h, for the isotope's tabulated quadrupole moment Q (Stone, IAEA, INDC(NDS)-0833, 2021). A site's number counts its element's sites in the structure's order.", "Spin–orbit coupling is left out, which can move the gradients at and beside In. In our tests it moved some heavy elements' by next to nothing, and Bi's in Bi₂Se₃ by over half."], "caution": "Some of these results are doubtful; see the notes after them.", "structure": {"cell": {"a": 13.28, "b": 4.578, "c": 17.386, "beta": 107}, "sites": [["Ba", "4i", 0.0035, 0, 0.3911], ["Ba", "4i", 0.1163, 0, 0.9214], ["Ba", "4i", 0.2361, 0, 0.2378], ["Zn", "4i", 0.3019, 0, 0.6193], ["In", "4i", 0.3058, 0, 0.4615], ["In", "4i", 0.4025, 0, 0.921], ["In", "4i", 0.4756, 0, 0.7654]], "relaxed_in": "r²SCAN", "starting_structure": "a calculated one from the Alexandria database"}, "values": {"sites": {"Ba1": {"Vzz_1e21_V_per_m2": 6.74, "asymmetry": 0.24, "isotope": "137Ba", "quadrupole_coupling_size_MHz": 38.5, "highest_NQR_line_MHz": 19.4}, "Ba2": {"Vzz_1e21_V_per_m2": 3.8, "asymmetry": 0.32, "isotope": "137Ba", "quadrupole_coupling_size_MHz": 21.7, "highest_NQR_line_MHz": 11.0}, "Ba3": {"Vzz_1e21_V_per_m2": -4.41, "asymmetry": 0.99, "isotope": "137Ba", "quadrupole_coupling_size_MHz": 25.2, "highest_NQR_line_MHz": 14.5}, "Zn": {"Vzz_1e21_V_per_m2": -3.39, "asymmetry": 0.82, "isotope": "67Zn", "quadrupole_coupling_size_MHz": 10.0, "highest_NQR_line_MHz": 2.73}, "In1": {"Vzz_1e21_V_per_m2": -9.7, "asymmetry": 0.42, "Vzz_axis": "at 32° to its shortest bond (to Zn)", "isotope": "115In", "quadrupole_coupling_size_MHz": 181, "highest_NQR_line_MHz": 29.7}, "In2": {"Vzz_1e21_V_per_m2": 10.7, "asymmetry": 0.52, "Vzz_axis": "along b", "isotope": "115In", "quadrupole_coupling_size_MHz": 200, "highest_NQR_line_MHz": 32.5}, "In3": {"Vzz_1e21_V_per_m2": 11.2, "asymmetry": 0.25, "Vzz_axis": "along b", "isotope": "115In", "quadrupole_coupling_size_MHz": 210, "highest_NQR_line_MHz": 34.8}}}, "ground_state": {"method": "r²SCAN", "program": "dft", "energy_above_hull_meV_per_atom": 40, "magnetic_order": "none"}, "notes_on_the_results": {"notes": ["By Löwdin's projections, In1's p orbital along the axis of Vzz holds 1.00 electrons, and the two across it 0.78 each on average; In2's p orbital along the axis of Vzz holds 0.66 electrons, and the two across it 0.77 each on average; In3's p orbital along the axis of Vzz holds 0.68 electrons, and the two across it 0.85 each on average. These counts move charge from anions to cations, so they compare only between sites with like neighbours, and to about 0.03 electron. In our tests such counts followed large changes of a gradient, but not always those of about 10%.", "At Ba1, Ba2, Ba3 and Zn, a coarser mesh of k-points may change the gradient by up to a quarter, or by 0.04 × 10²¹ V/m² where it is small.", "Where the asymmetry is near 1, Vzz's sign and axis say little."]}, "run_times": {"this_property": ["r²SCAN single point with electric field gradients, 2 runs (14 atoms): 21 s (216 k-points) and 37 s (441 k-points) on 16 vCPUs (AMD EPYC).", "r²SCAN single point (14 atoms, 216 k-points): 30 s on 16 vCPUs (AMD EPYC).", "Together these used 23 vCPU-minutes."]}}